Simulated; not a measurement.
{"formula": "Al2Te5", "space_group": "I4/m", "property": "effective masses", "method": {"name": "r²SCAN+rVV10 without spin–orbit coupling or phonons, as the bare bands' conductivity masses, averaged over each edge's carriers at 300 K", "program": "The DFT code and BoltzTraP2 26.3.1", "known_error": "In our tests against HSE06 with spin–orbit coupling, r²SCAN's mean masses were 8% off for the electrons of 12 semiconductors and 13% off for the holes of nine, which were mostly too light."}, "notes": ["A carrier's mass is the harmonic mean over directions.", "The distance to the next band is the least at one k-point, among the states within 0.1 eV of the edge.", "Spin–orbit coupling on its heavy atoms can change the masses markedly.", "Coordinates of k are in the reciprocal axes of the conventional cell.", "The remaining notes are on the crystal's structure and ground state.", "The gap in r²SCAN+rVV10 is typically 20 to 30% too narrow, by our tests.", "With spin–orbit coupling a gap in r²SCAN+rVV10 is usually too narrow, so it needn't be nearer the real one than the gap without."], "values": {"electron_mass_mₑ": 0.64, "electron_masses_by_direction_mₑ": {"in the ab plane": 0.58, "along c": 0.82}, "electron_density_of_states_mass_mₑ": 1.8, "effective_density_of_conduction_states_at_300_K_per_cm3": 6e+19, "conduction_bottom_at": "near k = (0.89, 0.05, 0)", "distance_to_the_next_conduction_band_eV": 0.0, "hole_mass_mₑ": 0.62, "hole_masses_by_direction_mₑ": {"in the ab plane": 0.46, "along c": 1.8}, "hole_density_of_states_mass_mₑ": 3.6, "effective_density_of_valence_states_at_300_K_per_cm3": 1.7e+20, "valence_top_at": "near k = (0.29, 0.14, 0.18)", "distance_to_the_next_valence_band_eV": 0.23}, "structure": {"cell": {"a": 8.051, "c": 6.874}, "sites": [["Al", "4d", 0, 0.5, 0.25], ["Te", "2a", 0, 0, 0], ["Te", "8h", 0.1827, 0.3299, 0]], "relaxed_in": "r²SCAN+rVV10", "starting_structure": "a calculated one from the Alexandria database"}, "ground_state": {"method": "r²SCAN+rVV10", "program": "dft", "energy_above_hull_meV_per_atom": 0, "magnetic_order": "none"}, "notes_on_the_results": {"notes": ["The conduction band comes within 0.02 eV of its bottom at the zone-boundary point k = (1, 0, 0) too."]}, "run_times": {"this_property": ["r²SCAN+rVV10 single point with band energies, 2 runs (7 atoms, 45 k-points): 7 s (bands at 42 k-points) and 7 s (bands at 2 k-points) on 4 vCPUs (AMD EPYC).", "r²SCAN+rVV10 single point with band energies, 5 runs (7 atoms, 45 k-points): from 11 s (bands at 265 k-points) to 17 s (bands at 320 k-points) on 16 vCPUs (AMD EPYC), summing to 66 s.", "BoltzTraP2, band interpolation and Boltzmann transport (7 atoms, 5 bands, 795 irreducible k-points): 25 s on 4 vCPUs (Intel Xeon).", "Together these used 20 vCPU-minutes."]}}